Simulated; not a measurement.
{"formula": "LaIrCd", "space_group": "Cmcm", "property": "Mössbauer parameters", "of": {"nucleus": "193Ir"}, "method": {"name": "r²SCAN", "program": "dft", "known_error": "These runs use's own PAW data, which differ from the ground state's."}, "notes": ["Spin–orbit coupling is left out, which can move the gradients at and beside Ir. In our tests it moved some heavy elements' by next to nothing, and Bi's in Bi₂Se₃ by over half."], "caution": "The crystal's structure or ground state is in some doubt; see the notes after the results.", "values": {"sites": {"Ir": {"isomer_shift_mm_per_s": 1.79, "quadrupole_splitting_mm_per_s": 4.11, "Vzz_1e21_V_per_m2": 24.2, "asymmetry": 0.8, "Vzz_axis": "along a"}}}, "structure": {"cell": {"a": 4.035, "b": 17.666, "c": 4.056}, "sites": [["La", "4c", 0, 0.095, 0.25], ["Ir", "4c", 0, 0.4491, 0.25], ["Cd", "4c", 0, 0.2907, 0.25]], "relaxed_in": "r²SCAN", "starting_structure": "a calculated one from the Alexandria database"}, "ground_state": {"method": "r²SCAN", "program": "dft", "energy_above_hull_meV_per_atom": 21, "magnetic_order": "none"}, "notes_on_the_results": {"notes": ["The parameters are for atoms at rest. Velocities are for the γ ray of 73 keV. The splitting has the sign of eQVzz, for the ground level's tabulated quadrupole moment Q of +751 mb (Stone, IAEA, INDC(NDS)-0833, 2021).", "By Löwdin's projections in the DFT code, Ir's d orbitals hold 8.17 electrons, and dxy + dx²−y² − (dxz + dyz)/2 − dz² is −0.14, with z along the axis of Vzz. These counts move charge from anions to cations, so they compare only between sites with like neighbours, and to about 0.03 electron. A positive imbalance makes Vzz more positive, but uneven p orbitals, which aren't counted, often outweigh it.", "The isomer shift is against Ir metal, from the density at the nucleus by a straight line that is fitted to the measured shifts of 7 sites. So few sites make the known error itself unsure, and five of them are complex ions, which we calculated in salts of our own choice.", "The remaining notes are on the crystal's structure and ground state.", "The crystal lies 21 meV per atom above another structure of this formula, one built by analogy with a form of CeIrGa, in space group Pnma."]}, "run_times": {"this_property": ["r²SCAN single point with electric field gradients (6 atoms, 2,700 k-points): 77 s on 4 vCPUs (Intel Xeon).", "r²SCAN single point with electric field gradients on a coarser k-mesh as a check (6 atoms, 1,404 k-points): 82 s on 4 vCPUs (Intel Xeon).", "r²SCAN single point (6 atoms, 576 k-points): 36 s on 4 vCPUs (Intel Xeon).", "Together these used 13 vCPU-minutes."]}}